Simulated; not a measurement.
{"formula": "Sc4CBi2N", "space_group": "P-3m1", "property": "orbital make-up of the electronic states", "method": {"name": "r²SCAN, with Löwdin's projections of the states", "program": "our DFT code", "known_error": "In our tests on 61 crystals, our DFT code and VASP agreed within 0.05 eV on a centre and 1 point on a share nine times in ten, but another choice of orbitals often changes a share by 10 to 60% of itself, and typically moves a centre by 0.1 eV, or by 0.3 for an early metal's d and 0.7 for a metal's p."}, "notes": ["Our DFT code projects the states on free atoms' orbitals, made orthogonal by Löwdin's method, and our own script averages over energy, so counts and shares are approximate.", "A shell's centre is the mean energy of the middle 80% of its filled states, over all its element's atoms, and its marks are the means around their 10% and 90% points. Its count includes its share of the bonds, so a formally empty shell has one too.", "What a shell has below the lowest energy that is counted, as in the 2s bands of N, O and F, is left out, so its count can be short.", "Energies are from the Fermi level, and states are counted down to −12 eV, or −17 for Bi 6s. A shell may have gaps between its marks, so its centre is a mean and needn't be a level. Weight in a distant band can pull a mark far out, and the centre too.", "Densities of states are of both spins, and are converged to about 5%, except beside narrow peaks and in dips. Those at the Fermi level are averaged over about 0.1 eV, so beside a steep edge they take in its tail.", "The rest of the states lies in shells that aren't named, such as most elements' outer s, or in no orbital, as between the atoms. Most metals' empty p shells aren't projected on, so their neighbours' counts and shares take in part of that weight.", "The d shell of Sc is wide enough to take in part of the neighbours' states, so its weight in the filled states and at the Fermi level can be too high.", "These states are calculated without spin–orbit coupling, which would split Bi 6p."], "structure": {"cell": {"a": 3.415, "c": 14.471}, "sites": [["Sc", "2d", "1/3", "2/3", 0.0815], ["Sc", "2d", "1/3", "2/3", 0.4219], ["C", "1a", 0, 0, 0], ["Bi", "2d", "1/3", "2/3", 0.7467], ["N", "1b", 0, 0, 0.5]], "relaxed_in": "r²SCAN", "starting_structure": "a calculated one from the Open Quantum Materials Database"}, "values": {"filled_shells": {"Sc 3d": {"electrons_per_atom": 1.8, "centre_eV": -2.55, "lower_mark_eV": -6.3, "upper_mark_eV": -0.3}, "C 2p": {"electrons_per_atom": 3.5, "centre_eV": -2.46, "lower_mark_eV": -3.8, "upper_mark_eV": -1.9}, "Bi 6s": {"electrons_per_atom": 1.8, "centre_eV": -11.63, "lower_mark_eV": -13.3, "upper_mark_eV": -7.7}, "Bi 6p": {"electrons_per_atom": 3.5, "centre_eV": -3.36, "lower_mark_eV": -5.3, "upper_mark_eV": -1.2}, "N 2p": {"electrons_per_atom": 4.2, "centre_eV": -4.34, "lower_mark_eV": -5.3, "upper_mark_eV": -3.6}}, "states_at_the_fermi_level_per_eV_per_atom": 0.46, "mean_states_per_eV_per_atom_in_ranges_from_the_fermi_level": {"−1.5 to 0 eV": 0.26, "−0.3 to 0 eV": 0.45, "0 to 0.3 eV": 0.39, "0 to 1.5 eV": 0.55}, "shares_at_the_fermi_level_percent": {"Sc 3d": 74, "Bi 6p": 18, "N 2p": 2, "Bi 6s": 1, "C 2p": 1, "the rest": 4}, "states_at_the_fermi_level_per_eV_per_atom_of_its_element": {"Sc 3d": 0.68, "C 2p": 0.027, "Bi 6s": 0.018, "Bi 6p": 0.34, "N 2p": 0.056}}, "ground_state": {"method": "r²SCAN", "program": "our DFT code", "energy_above_hull_meV_per_atom": 117, "magnetic_order": "none"}, "notes_on_the_results": {"notes": ["Within 1.5 eV of the Fermi level the density of states, per eV and atom and averaged over about 0.1 eV, is highest (0.67) at +1.10 eV. Within 1.5 eV of the Fermi level it is lowest (0.14) at −1.40 eV."]}, "run_times": {"this_property": ["Our DFT code, r²SCAN single point with density of states (8 atoms, 432 k-points, 2,420-point k-mesh for the density of states): 10 s on 16 vCPUs (AMD EPYC)."]}}